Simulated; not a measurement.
{"formula": "LaCu5Zn7", "space_group": "Imm2", "property": "Bader charges", "method": {"name": "r²SCAN, with Bader's analysis of the density", "program": "our DFT code", "known_error": "In our tests on over 100 crystals, our DFT code's and VASP's mean charges of an element differed by 0.01 e in the median, and by about 0.3 e at most, in perchlorates, where our DFT code's match a calculation with all the electrons."}, "notes": ["Sites are numbered by element in the order of the structure's list, and are given only where an element's atoms differ by 0.05 e or more.", "A Bader charge is not an oxidation state: in a salt it's usually smaller, and in an alloy it also counts how the atoms share the space.", "Our own script averages the atoms' charges, and gives any maximum of the density on a bond between two like atoms of a non-metal or metalloid to those atoms.", "Electrons between the atoms, as in an electride, count as an atom's unless the density has a maximum there."], "structure": {"cell": {"a": 4.863, "b": 8.888, "c": 8.808}, "sites": [["La", "2a", 0, 0, 0], ["Cu", "2b", 0, 0.5, 0.2744], ["Cu", "8e", 0.2498, 0.2502, 0.2568], ["Zn", "2a", 0, 0, 0.356], ["Zn", "2a", 0, 0, 0.6523], ["Zn", "2b", 0, 0.5, 0.7358], ["Zn", "4d", 0, 0.2749, 0.5052], ["Zn", "4d", 0, 0.3534, 0.0113]], "relaxed_in": "r²SCAN", "starting_structure": "a calculated one from the Alexandria database"}, "values": {"mean_charges_e": {"La": 1.42, "Cu": -0.28, "Zn": -0.01}, "charges_of_unlike_sites_e": {"Zn1": 0.0, "Zn2": 0.05, "Zn3": -0.05, "Zn4": -0.05, "Zn5": 0.03}, "mean_basin_volumes_Å3": {"La": 20.7, "Cu": 13.7, "Zn": 14.5}}, "ground_state": {"method": "r²SCAN", "program": "our DFT code", "energy_above_hull_meV_per_atom": 52, "magnetic_order": "none"}, "run_times": {"this_property": ["Our DFT code, r²SCAN single point with Bader charges (13 atoms, 500 k-points): 29 s on 16 vCPUs (AMD EPYC)."]}}